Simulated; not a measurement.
{"formula": "Lu3AlO6", "space_group": "R-3", "property": "refractive index and optical absorption", "method": {"name": "r²SCAN by independent particles, moved to HSE06's gap, without excitons, local fields, phonons or spin–orbit coupling", "program": "dft", "known_error": "In our tests on 54 crystals with direct gaps over 1.2 eV, it missed the refractive index measured below the gap by 3% on average, while Abbe numbers were about a quarter too high, and absorption near the edge was often only half the measured."}, "notes": ["r²SCAN puts lutetium's filled 4f level too high, so it may form the valence top here or mix into it, where a real crystal's doesn't.", "The onsets share the error of HSE06's gap. In our tests on 19 crystals other than halides to which it gave over 6 eV, HSE06 missed the measured gap, mostly an edge of absorption, by 0.65 eV on average, and was usually too narrow.", "The remaining notes are on the crystal's structure and ground state.", "The gap in r²SCAN is typically 20 to 30% too narrow, by our tests."], "values": {"refractive_index_at_long_wavelengths": 1.9, "electronic_permittivity": 3.61, "refractive_index_at_589_nm": 1.92, "refractive_index_at_589_nm_by_polarisation": {"across c": 1.93, "along c": 1.92}, "birefringence_at_long_wavelengths": 0.006, "birefringence_at_589_nm": 0.006, "abbe_number": 55, "onset_of_direct_absorption_at_1_per_μm_eV": 6.35, "onset_above_band_gap_eV": 0.21, "onset_of_direct_absorption_at_10_per_μm_eV": 6.97, "direct_absorption_at_589_nm_per_μm": 0, "efficiency_of_an_ideal_solar_cell_0.5_μm_thick_by_direct_absorption_percent": 0.0}, "structure": {"cell": {"a": 9.06, "c": 10.428}, "sites": [["Lu", "18f", 0.0418, 0.2679, 0.2034], ["Al", "3a", 0, 0, 0], ["Al", "3b", 0, 0, 0.5], ["O", "18f", 0.0274, 0.1818, 0.8888], ["O", "18f", 0.0272, 0.1975, 0.4028]], "relaxed_in": "r²SCAN", "starting_structure": "a calculated one from the Materials Project"}, "ground_state": {"method": "r²SCAN", "program": "dft", "energy_above_hull_meV_per_atom": 33, "magnetic_order": "none"}, "notes_on_the_results": {"notes": ["Every transition is moved up by 1.21 eV, which makes the least direct gap 6.31 eV, as in HSE06. The band gap in HSE06 is 6.13 eV, and without phonons nothing is absorbed between the two.", "The transition across r²SCAN's least direct gap, at Γ, is allowed: its Kane energy 2|p|²/m is 3.31 eV, as a mean over polarisations (5.0 across c and 0.00 along c). That is summed over the 2 transitions within about 0.03 eV of the lowest.", "Some polarisation reaches 1 per μm at 6.33 eV, and at 6.61 eV all of them do, a spread of 0.28 eV. By axis, it is first reached at 6.33 eV across c and 6.61 eV along c.", "Up to 13 eV, the mean ε₂, smoothed, has peaks of 4.8 at 10.1 eV and 4.9 at 12.0 eV."]}, "run_times": {"this_property": ["HSE06 single point with band energies (20 atoms, 3×3×3 k-mesh, bands at 2 k-points): 24 s on 16 vCPUs (AMD EPYC).", "r²SCAN single point with independent-particle optics, 2 runs (20 atoms, 81 k-points): 17 s (1 k-point for the optics, 66 empty bands) and 5.3 min (86 empty bands) on 4 vCPUs (AMD EPYC).", "Together these used 29 vCPU-minutes."]}}